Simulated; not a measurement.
{"formula": "MgCdZn2Se4", "space_group": "I-42m", "property": "refractive index and optical absorption", "method": {"name": "r²SCAN+rVV10 by independent particles, moved to HSE06's gap, without excitons, local fields, phonons or spin–orbit coupling", "program": "dft", "known_error": "In our tests on 54 crystals with direct gaps over 1.2 eV, it missed the refractive index measured below the gap by 3% on average, while Abbe numbers were about a quarter too high, and absorption near the edge was often only half the measured."}, "notes": ["The onsets share the error of HSE06's gap. In our tests on 150 semiconductors to which it gave 1 to 4 eV, HSE06 missed the measured gap by 0.3 eV on average, and was up to about 1 eV too narrow in ionic ones.", "The remaining notes are on the crystal's structure and ground state.", "The gap in r²SCAN+rVV10 is typically 20 to 30% too narrow, by our tests."], "caution": "Some of these results are doubtful; see the notes after them.", "values": {"refractive_index_at_long_wavelengths": 2.37, "electronic_permittivity": 5.62, "refractive_index_at_589_nm": 2.54, "refractive_index_at_589_nm_by_polarisation": {"across c": 2.54, "along c": 2.53}, "birefringence_at_long_wavelengths": 0.004, "birefringence_at_589_nm": 0.009, "abbe_number": null, "onset_of_direct_absorption_at_1_per_μm_eV": 2.47, "onset_above_band_gap_eV": 0.04, "onset_of_direct_absorption_at_10_per_μm_eV": 3.68, "direct_absorption_at_589_nm_per_μm": 0, "efficiency_of_an_ideal_solar_cell_0.5_μm_thick_by_direct_absorption_percent": 12.7}, "structure": {"cell": {"a": 5.796, "c": 11.768}, "sites": [["Mg", "2a", 0, 0, 0], ["Cd", "2b", 0, 0, 0.5], ["Zn", "4d", 0, 0.5, 0.25], ["Se", "8i", 0.2438, 0.2438, 0.1343]], "relaxed_in": "r²SCAN+rVV10", "starting_structure": "a calculated one from the Alexandria database"}, "ground_state": {"method": "r²SCAN+rVV10", "program": "dft", "energy_above_hull_meV_per_atom": 22, "magnetic_order": "none"}, "notes_on_the_results": {"notes": ["Every transition is moved up by 0.53 eV, which makes the least direct gap 2.44 eV, as in HSE06. That is also its band gap.", "The transition across r²SCAN+rVV10's least direct gap, at Γ, is allowed: its Kane energy 2|p|²/m is 7.4 eV, as a mean over polarisations (11 across c and 0.00 along c). That is summed over the 2 transitions within about 0.03 eV of the lowest. Another strong transition lies only 0.05 eV higher, and isn't counted.", "The polarisations' onsets lie close together: their spread, from where one reaches 1 per μm to where all do, is 0.05 eV.", "Up to 9 eV, the mean ε₂, smoothed, has peaks of 12 at 6.1 eV and 8.3 at 8.1 eV.", "The mean index rises by 0.2020 from 656 to 486 nm, for an Abbe number of 7.6, which doesn't count, since the crystal absorbs at or near those wavelengths.", "Sunlight (AM1.5G) offers 7.0 mA/cm² above the band gap of 2.44 eV, of which a film 500 nm thick on a mirror, with no reflection at its front, absorbs 6.5. With only the radiative loss of a perfect absorber with that gap, a film's efficiency would be 12.7%.", "Spin–orbit coupling, which is left out, narrows the least direct gap by 0.14 eV, and may move the onsets by as much."]}, "run_times": {"this_property": ["HSE06 single point with band energies (8 atoms, 75 k-points, bands at 1 k-point): 30 s on 16 vCPUs (AMD EPYC).", "r²SCAN+rVV10 single point with independent-particle optics, 2 runs (8 atoms, 75 k-points): 20 s (1 k-point for the optics, 15 empty bands) and 77 s (37 empty bands) on 4 vCPUs (AMD EPYC).", "Together these used 14 vCPU-minutes."]}}